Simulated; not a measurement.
{"property": "core-level binding energies and their shifts (XPS)", "surface": "bare GaN(10-10)", "species": "GeH4 (germane), after a reaction on the surface. It is split into GeH3 (bonded to the surface's N) and H (bonded to the surface's Ga). Within the adsorbate 1 Ge–H bond opened.", "structure_from": "r²SCAN+rVV10 in our DFT code relaxed it, after a search with a learned potential. That search was for the whole adsorbate and met this product on the way, so other products may lie lower, and the barrier to it wasn't calculated. In that functional it lies at -2.04 eV from the clean slab and the free adsorbate.", "series": ["Core levels of the products of the adsorption of the hydrides of Ge, As, Se and Br on bare GaN(10-10), changing the element", "Core levels of the products of the adsorption of the compounds MH4 on bare GaN(10-10), changing the central atom M", "Core levels of the products of the adsorption of GeH4 on the bare nonpolar faces of hexagonal semiconductors, changing the compound"], "slab": "The slab was cut from the bulk crystal, with 4 bilayers and a bare, relaxed back. The lowest 2 are held. Here its cell has 48 Ga, 48 N, Ge and 4 H in all, on 0.99 nm², which makes 1.01 of the added species per nm².", "definition": "A binding energy is the energy that takes one electron out of that atom's core shell, with the other electrons relaxed and the nuclei held, as in the main line of an X-ray photoelectron spectrum (XPS). It counts from the clean face's vacuum level, with the substrate's own lines held where they are on the clean face, as spectra are aligned in practice. A measured spectrum counts from the sample's Fermi level, and so lies several eV lower, so it's the distances between the lines here, the substrate's included, that compare with one. A shift is this line less the other, so that a positive one is a higher binding energy. Its initial-state part is the change in the depth of the shell's Kohn–Sham level without a hole, and its final-state part is the rest, which is negative where the hole is better screened. Satellites, multiplets and vibrations are left out.", "method": "Plane-wave PAW DFT in VASP 6.6.1, in r²SCAN, HSE06 and PBEsol, all on that one structure, with a cutoff of 450 eV, real-space projectors, Gaussian smearing of 0.05 eV, the Γ point, and the Coulomb kernel cut off across the vacuum. The PAW files are Ga_d, N_GW, Ge_d and H. Each energy is the difference of two self-consistent total energies, with and without the hole (ΔSCF). The hole is spherical and has no spin, and the rest of the core is frozen. The runs have no spin. The electron leaves the slab. Our own classical correction turns the thin slab, with a hole in every cell, into a thick solid with one hole. It treats the hole as a charge in a layered dielectric (after Komsa and Pasquarello, Phys. Rev. Lett. 110, 095505, 2013), whose permittivity is the slab's own answer to a field in r²SCAN. With a hole the bands' fillings are held, with few or no empty bands, so VASP's warnings of too few bands and of their order are expected. The energy is minimised until a step gains under 3 meV, or for at most 16 steps (twice, if those still gain over 30), in PBEsol from the ground state's orbitals, and then in each other functional from the last one's. That aims at the state which grows out of the ground state, though where the hole pulls an empty level down, electrons can drift into it. Ge's 3d shell is in the valence, so a hole in its 3p shell stands in for one in 3d. Charges are Bader's, from critic2, and count the hole's own. They're only a rough guide to a shift, since a hole makes its atom's basin swell, and the border between two atoms of one element moves easily. So a species' gain of Bader electrons overstates what the hole draws from the slab, most of all where its atom is bonded to the surface. A bond here is a distance within about 0.4 Å of the sum of two covalent radii.", "scale": "The calculation gives only differences, so each functional is made to match one measured line of each element, which no shift depends on: Ge 3d5/2 at 36.85 eV in GeH4 gas (our estimate from the unresolved doublet's 36.9 eV in Perry and Jolly, 1973, on a later calibration); N 1s at 405.52 eV in NH3 gas (as given by Jana and Herbert, 2023); Ga 2p3/2 at 1116.4 eV from the Fermi level in gallium (as given by the X-Ray Data Booklet), with HSE06 made to match r²SCAN on GaMe3 gas instead. ", "known_errors": "Our lab check was on OH, water and small molecules on oxides, half of them on TiO₂. r²SCAN missed 14 measured shifts between two lines of one element in one sample by 0.30 eV on average, or 11% of their mean size (HSE06 by 0.31 eV and PBEsol by 0.29 eV), and by 1.1 at most, and had the right sign in 14 of the 14 of 0.2 eV or more. It missed 4 distances between lines of unlike elements by 0.34 eV on average, or 0.16% (HSE06 by 0.26 eV and PBEsol by 0.53 eV), and by 0.5 at most. That met our own marks. It had no case like this one, with such a species on this sort of substrate, so these values' errors may be larger. The scale of Ga is set in a metallic crystal, and carries over to other materials less well. On such scales r²SCAN's binding energies of gases were off from measurements by -0.1 to +0.1 eV for Sn, -1.2 to -0.3 eV for Ti, -1.1 to -0.3 eV for Cr, +0.3 to +0.4 eV for Fe and +0.2 to +0.9 eV for Co (at most 0.3%), and no other element was tested. A distance between such a line and another element's has that error too, and shifts between like compounds should be surer. On the molecules by which we chose the PAW files, r²SCAN's shifts differed on average from those of all-electron PySCF, whose whole core relaxes, by 0.04 eV for Ge (1%; 5 molecules; 0.10 eV in the final-state part alone), 0.04 eV for N (1%; 8 molecules; 0.02 eV in the final-state part alone) and 0.04 eV for Ga (2%; 4 molecules; 0.29 eV in the final-state part alone). In tests on a few insulators and semiconductors, a line moved by 0.03 eV on average and 0.16 at most with the holes twice as far apart, at the same coverage (21 holes, in PBEsol); by 0.03 eV on average and 0.10 at most with a thicker slab (9 holes, in PBEsol); by 0.01 eV on average and 0.08 at most with a finer k-mesh (15 holes, in PBEsol); by 0.03 eV on average and 0.13 at most with a cutoff of 600 eV and exact projectors (9 holes, in r²SCAN). Between our thin slabs of one compound, the distance of the substrate's own lines from each other varies by up to about 0.4 eV (0.7 in SrTiO₃). No shift of a surface species from a free molecule was checked against measurements, and such a one also has the error of the face's vacuum level. The lines are for this coverage, and include the field of the species in the other cells. In three PBEsol tests outside metals, a quarter of the coverage moved a line by 0.14 to 0.37 eV, or 14 to 27% of the species' change to the vacuum level. A line also depends on its structure: bonds 0.02 Å shorter moved one molecule's Hf 4f by 0.22 eV.", "substrate": {"about": "Its own lines are of a hole on one atom near the clean slab's middle, which is only 5 Å under its outermost atoms, moved by their initial-state shifts to the mean of that element's atoms there.", "binding_energy_eV": {"Ga 2p3/2": {"r²SCAN": 1121.56, "HSE06": 1121.52, "PBEsol": 1121.49}, "N 1s": {"r²SCAN": 401.79, "HSE06": 401.79, "PBEsol": 402.08}}, "electronic_permittivity_in_the_slab's_middle_in_r²SCAN": 5.9, "change_of_the_vacuum_level_from_the_clean_face's_in_r²SCAN_eV": -0.28}, "lines": [{"line": "Ge 3d5/2", "atom": "Ge1", "which_is": "Ge in GeH3, bonded to 3 H, and to N of the surface", "atoms_like_it_with_itself": 1, "bond_lengths_ang": {"H": [1.52, 1.52, 1.6], "surface N": [1.86]}, "height_over_the_clean_face's_outermost_heavy_atom_ang": 1.7, "binding_energy_eV": {"r²SCAN": 36.03, "HSE06": 36.07, "PBEsol": 35.98}, "shifts": [{"from": "free GeH4's Ge bonded to 4 H", "eV": {"r²SCAN": -0.82, "HSE06": -0.78, "PBEsol": -0.87}, "initial-state_part_in_r²SCAN_eV": 1.28, "final-state_part_in_r²SCAN_eV": -2.1}], "in_r²SCAN": {"bader_charge_without_and_with_the_hole_e": [1.48, 1.5], "species'_gain_of_bader_electrons_with_the_hole": 0.42, "correction_for_the_hole's_images_already_included_eV": 3.34}}, {"line": "N 1s", "atom": "N2", "which_is": "surface N bonded to 3 Ga, and to Ge of the species", "atoms_like_it_with_itself": 1, "bond_lengths_ang": {"Ga": [1.96, 1.96, 2.01], "species Ge": [1.86]}, "height_over_the_clean_face's_outermost_heavy_atom_ang": 0.0, "binding_energy_eV": {"r²SCAN": 402.37, "HSE06": 402.38, "PBEsol": 402.61}, "shifts": [{"from": "the substrate's own line", "eV": {"r²SCAN": 0.58, "HSE06": 0.59, "PBEsol": 0.53}, "initial-state_part_in_r²SCAN_eV": 0.32, "final-state_part_in_r²SCAN_eV": 0.26}], "in_r²SCAN": {"bader_charge_without_and_with_the_hole_e": [-1.59, -1.34], "correction_for_the_hole's_images_already_included_eV": 3.15}}, {"line": "Ga 2p3/2", "atom": "Ga3", "which_is": "surface Ga bonded to H and 3 N", "atoms_like_it_with_itself": 1, "bond_lengths_ang": {"H": [1.56], "N": [1.96, 1.96, 2.01]}, "height_over_the_clean_face's_outermost_heavy_atom_ang": 0.1, "binding_energy_eV": {"r²SCAN": 1121.94, "HSE06": 1121.88, "PBEsol": 1121.84}, "shifts": [{"from": "the substrate's own line", "eV": {"r²SCAN": 0.38, "HSE06": 0.37, "PBEsol": 0.34}, "initial-state_part_in_r²SCAN_eV": 0.22, "final-state_part_in_r²SCAN_eV": 0.16}], "in_r²SCAN": {"bader_charge_without_and_with_the_hole_e": [1.46, 1.78], "correction_for_the_hole's_images_already_included_eV": 3.11}}], "agreement_of_the_functionals": {"shifts_whose_sign_they_agree_on": 3, "shifts_whose_sign_they_disagree_on": 0, "their_mean_span": "0.06 eV, or 11% of the shifts' mean size"}, "clean_face's_top_atoms'_binding_energies_in_r²SCAN_eV": ["N bonded to 3 Ga, 0.0 Å deep: 400.98", "Ga bonded to 3 N, 0.3 Å deep: 1122.21", "Ga bonded to 4 N, 0.8 Å deep: 1121.22", "N bonded to 4 Ga, 0.9 Å deep: 402.21"], "structure": {"about": "In Å, with z along the outward normal. The atoms with lines are numbered, and the rest of the species and the slab's nearest atoms follow.", "cell_ang": [[10.845, 0.0, 0.0], [-4.937, 9.095, 0.0], [0.0, 0.0, 22.0]], "atoms": ["Ge1 0.00 0.00 0.00", "N2 0.34 -0.62 -1.72", "Ga3 1.29 -2.38 -1.59", "H -0.76 1.39 -0.21", "H -0.98 -0.88 0.76", "H 1.27 0.35 0.75", "H 1.47 -2.70 -0.08", "Ga -1.38 -0.88 -2.63", "Ga 1.48 0.68 -2.63", "N 0.21 -3.66 -2.62", "N 2.95 -2.17 -2.62", "Ga -1.25 2.30 -1.92", "N -2.27 0.85 -2.64", "N 0.52 2.36 -2.64", "Ga -3.81 3.71 -2.53", "Ga -1.04 5.21 -2.53", "N 3.13 0.86 -1.74", "N -2.43 -2.16 -1.74", "N -1.03 -1.40 -4.48", "N 1.73 0.10 -4.48", "Ga 3.99 -0.73 -2.01", "Ga -1.57 -3.74 -2.01", "N -2.11 3.89 -1.75", "Ga -0.09 -3.11 -4.49", "Ga 2.65 -1.62 -4.49"]}, "run_times": ["the ground state of a slab in VASP, in PBEsol and then r²SCAN and then HSE06, with its answer to a field (101 atoms): 1,302 s on 16 vCPUs (Intel Xeon).", "a core hole of a slab in VASP, in PBEsol and then r²SCAN and then HSE06, 3 runs (101 atoms): 915 to 1,068 s each on 16 vCPUs (AMD EPYC)."]}